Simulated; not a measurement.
{"formula": "ErMo6S8", "space_group": "R-3", "property": "optical response and colour of a metal", "method": {"name": "r²SCAN", "program": "our DFT code", "known_error": "In our tests on 21 metals, its reflectance near 633 nm missed the measured one by 4 percentage points in the median, but by 19 to 28 in copper, TiN and AuAl₂, and in an earlier test by 38 in VN."}, "notes": ["The spectrum is that of independent particles, without local fields or spin–orbit coupling. The free electrons' damping isn't calculated, but taken as 0.1 eV. The transitions between bands are smeared by 0.1 eV, and their lifetimes, which would smooth peaks and dips, are left out.", "A reflectance is a flat surface's at normal incidence, and the colour is that of its mirror reflection in daylight. They and ε are means over polarisations. The film is free-standing and has that mean ε, and the sunlight is AM1.5G. The sphere is far smaller than the wavelength, and a value for a range is a mean over photon energy. The dip is the lowest clear local minimum from 390 to 750 nm, and its place is only rough.", "The 4f electrons of Er are held in the core, so every transition from or to them is missing.", "The lowest plasmon is taken as the first energy at which ε₁ rises through zero with an ε₂ under 2, or under 5 if that zero is sharp. The strongest peak of energy loss can lie far higher. Over 8 eV ε₁ often grazes zero, so the plasmon can be many eV wide, and another zero could have counted. Its energy hasn't been tested against measurement.", "The remaining notes are on the crystal's structure and ground state.", "Er is calculated as trivalent, with its 4f electrons held in the core, so their moment and levels are left out. Its PAW file is pslibrary's, regenerated with an added f projector that was set by agreement with VASP."], "values": {"unscreened_plasma_energy_of_free_electrons_eV": 1.49, "least_unscreened_plasma_energy_over_polarisations_eV": 0.99, "polarisation_of_plasmon_and_onset": "along c", "lowest_plasmon_eV": 21.81, "interband_onset_eV": null, "reflectance_percent": {"450 nm": 39, "550 nm": 46, "633 nm": 46, "650 nm": 45}, "permittivity_at_633_nm": {"ε1": 22, "ε2": 13}, "dip_in_reflectance": {"wavelength_nm": 460, "reflectance_percent": 39}, "interband_ε2": {"0.5 eV": 7.8, "0.75 eV": 3.1, "1 eV": 2.1, "1.25 eV": 1.7, "1.5 eV": 4.3, "2 eV": 15, "3 eV": 14, "5 eV": 12}, "colour_CIELAB": {"L*": 74, "a*": -1, "b*": 7, "C*": 7}, "sunlight_absorbed_by_an_opaque_piece_percent": 60, "daylight_through_a_10_nm_film_percent": 24, "width_of_hyperbolic_range_eV": 0.0, "absorption_of_a_small_sphere_in_water_um2_per_um3": {"400 to 700 nm": 8.0, "700 to 1350 nm": 1.1}, "mean_interband_ε2_from_800_to_2500_nm": 2.9}, "structure": {"cell": {"a": 9.119, "c": 11.277}, "sites": [["Er", "3a", 0, 0, 0], ["Mo", "18f", 0.0183, 0.1759, 0.402], ["S", "6c", 0, 0, 0.237], ["S", "18f", 0.003, 0.6216, 0.7487]], "relaxed_in": "r²SCAN", "starting_structure": "a calculated one from the Materials Project"}, "ground_state": {"method": "r²SCAN", "program": "our DFT code", "energy_above_hull_meV_per_atom": 0, "magnetic_order_without_4f_moments": "none"}, "notes_on_the_results": {"notes": ["The free electrons' plasma energy is 1.49 eV (1.0 across c and 2.2 along c). The plasmon is given for light polarised along c, where the crystal conducts best. That polarisation's ε₁ first rises through zero at 0.55 eV, but with an ε₂ of 5.1 that is too damped to count as a plasmon. The lowest zero that is sharp, or has little loss, is the plasmon at 21.81 eV.", "Up to 8 eV, the mean ε₂ of the transitions between bands has local peaks of 17 at 2.2 eV and 15 at 3.6 eV. For light polarised along c, the ε₂ of the transitions between bands is already over 1 at 0.3 eV, the lowest energy that is looked at, so no onset is given. A clear window, in which it stays under 1 just above the plasmon, is looked for only where the plasmon lies under 5 eV.", "At 633 nm, depending on the polarisation, it reflects 48% across c and 43% along c, a contrast of 5 points.", "Between 0.5 and 5 eV, a small sphere of it in water absorbs with its most prominent peak at 0.52 eV, where its cross-section for each volume is 5.4 μm² per μm³ and ε is −1.8 + 5.7i for the polarisation that absorbs most. By 5 eV that cross-section has risen further, to 37. The sphere's plasmon needs ε₁ near −3.5 and a small ε₂.", "From 4.91 eV to 5.70 eV, ε₁ is negative for one polarisation and positive for another, and that is the widest of several such stretches. But to count as hyperbolic it has to be larger in size than ε₂ in both, and no such range is 0.05 eV wide. Within that stretch it comes nearest at 5.30 eV, where ε is 1.3 + 12i across c and −1.3 + 12i along c.", "The remaining notes are on the crystal's structure and ground state.", "The ground state's Fermi level lies about 0.2 eV below a gap of about 1.1 eV, with 1 hole between them for every 15 atoms."]}, "run_times": {"this_property": ["Our DFT code, r²SCAN single point with independent-particle optics (15 atoms, 250 k-points, 115 empty bands): 65 min on 16 vCPUs (AMD EPYC)."]}}